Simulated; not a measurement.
{"formula": "SrMg2In4", "space_group": "I4/mmm", "property": "orbital make-up of the electronic states", "method": {"name": "r²SCAN, with Löwdin's projections of the states", "program": "our DFT code", "known_error": "In our tests on 61 crystals, our DFT code and VASP agreed within 0.05 eV on a centre and 1 point on a share nine times in ten, but another choice of orbitals often changes a share by 10 to 60% of itself, and typically moves a centre by 0.1 eV, or by 0.3 for an early metal's d and 0.7 for a metal's p."}, "notes": ["Our DFT code projects the states on free atoms' orbitals, made orthogonal by Löwdin's method, and our own script averages over energy, so counts and shares are approximate.", "A shell's centre is the mean energy of the middle 80% of its filled states, over all its element's atoms, and its marks are the means around their 10% and 90% points. Its count includes its share of the bonds, so a formally empty shell has one too.", "Energies are from the Fermi level, and states are counted down to −17 eV. A shell may have gaps between its marks, so its centre is a mean and needn't be a level. Weight in a distant band can pull a mark far out, and the centre too.", "Densities of states are of both spins, and are converged to about 5%, except beside narrow peaks and in dips. Those at the Fermi level are averaged over about 0.1 eV, so beside a steep edge they take in its tail.", "The rest of the states lies in shells that aren't named, such as most elements' outer s, or in no orbital, as between the atoms. Most metals' empty p shells aren't projected on, so their neighbours' counts and shares take in part of that weight.", "The empty d shell of Sr is projected on for the shares, and not for the counts.", "The d shell of Sr is wide enough to take in part of the neighbours' states, so its weight at the Fermi level can be too high.", "These states are calculated without spin–orbit coupling, which would split In 5p."], "structure": {"cell": {"a": 7.902, "c": 5.819}, "sites": [["Sr", "2a", 0, 0, 0], ["Mg", "4d", 0, 0.5, 0.25], ["In", "8h", 0.3047, 0.3047, 0]], "relaxed_in": "r²SCAN", "starting_structure": "a calculated one from the Alexandria database"}, "values": {"filled_shells": {"In 5s": {"electrons_per_atom": 1.4, "centre_eV": -5.47, "lower_mark_eV": -8.1, "upper_mark_eV": -1.3}, "In 5p": {"electrons_per_atom": 2.6, "centre_eV": -2.74, "lower_mark_eV": -6.4, "upper_mark_eV": -0.5}}, "states_at_the_fermi_level_per_eV_per_atom": 0.41, "mean_states_per_eV_per_atom_in_ranges_from_the_fermi_level": {"−1.5 to 0 eV": 0.41, "−0.3 to 0 eV": 0.43, "0 to 0.3 eV": 0.41, "0 to 1.5 eV": 0.44}, "shares_at_the_fermi_level_percent": {"In 5p": 56, "Sr 4d": 15, "In 5s": 13, "the rest": 16}, "states_at_the_fermi_level_per_eV_per_atom_of_its_element": {"Sr 4d": 0.42, "In 5s": 0.092, "In 5p": 0.4}}, "ground_state": {"method": "r²SCAN", "program": "our DFT code", "energy_above_hull_meV_per_atom": 62, "magnetic_order": "none"}, "notes_on_the_results": {"notes": ["Within 1.5 eV of the Fermi level the density of states, per eV and atom and averaged over about 0.1 eV, is highest (0.51) at −0.50 eV. Within 1.5 eV of the Fermi level it is lowest (0.33) at −1.05 eV."]}, "run_times": {"this_property": ["Our DFT code, r²SCAN single point with density of states, 2 runs (7 atoms, 8×8×8 k-mesh, 14×14×14 k-mesh for the density of states): 15 to 18 s each on 16 vCPUs (AMD EPYC).", "Of these, the runs added for the analysis of the shells (methods run: r²SCAN) used 4.8 vCPU-minutes.", "Of these, the runs added for the analysis of the Fermi level (methods run: r²SCAN) used 4.0 vCPU-minutes.", "A calculation may also rest on runs that weren't added for it."]}}